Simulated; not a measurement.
{"material": "amorphous SiO₂/largely crystalline HfO₂ with an oxide layer of 75% Sn and 25% Ca", "family": "dipole layers between amorphous silica and largely crystalline hafnia", "design": {"dopant": "Ca", "codopant": "Sn", "share": 75}, "added_cations_1e14_per_cm2": {"Ca": 1.81, "Sn": 5.44}, "method": "Learned potentials made this structure. NEP89 quenched the two films, and PET-MAD relaxed them, and then, with every mass set to 25 u, melted the middle of the stack at 5000 K, held it at 3200 K for 4.5 ps, cooled it to 1400 K in 9 ps and then to 100 K, and relaxed it. r²SCAN at 500 eV (PAW, Γ point, dipole correction) then relaxed it for up to 12 steps, towards 0.12 eV/Å. Atoms tagged 0 stayed where the potentials put them, and those tagged 2 moved as one body. The undoped stacks' and crystalline oxides' values were calculated beforehand in the DFT code, with the same PAW files. A threshold shift is the vacuum step of a blank, which is the same stack with a layer of HfO₂, less this stack's.", "check_against_measurements": "This method missed its check: for six elements, differences between mean shifts were 0.32 V off, where 0.25 was allowed and predicting no change gives 0.44. That supports a large change's direction, and not its size. The other quantities are unchecked. No measured shift was compared for Ca. No measured shift was compared for Sn.", "limits": "There is no silicon channel, gate metal or fixed charge, and the layer was put at the interface by hand. The potentials have no explicit long-range electrostatics. PET-MAD's energies favour large dipoles more than r²SCAN's do, so it probably exaggerates differences between layers. The slab's free faces can set its gap. The melt's height is fixed by an assumed volume for each oxide, which the added thickness mostly repeats.", "note": "This is one small glass. Its step scatters from glass to glass by 0.6 to 1.2 V, depending on the layer, so only the mean of many is a prediction. A state's shares are as the DFT code divides it among the atoms, and another division would give other shares.", "zero_of_the_shifts": "The blank only adds HfO₂ to HfO₂, which should shift nothing, yet its vacuum step lies 0.26 ± 0.05 V from that of the stack with no layer, for an unknown cause. So the zero of these shifts is unsure by about that much, and those from the blank were mostly more negative than the measured ones. This layer's mean shift is negative from the blank and positive from the stack with no layer, so the calculation doesn't show which way it moves a threshold.", "threshold_shift_of_all_cells_V": {"mean": -0.205, "standard_error": 0.081, "cells": 120, "mean_from_the_stack_with_no_layer": 0.043}, "r2SCAN": {"vacuum_step_hafnia_less_silica_eV": -1.675, "slab_gap_eV": 2.227, "highest_filled_state_shares": {"Si": 0.04, "O": 0.94, "Hf": 0.0, "Sn": 0.0, "Ca": 0.02}, "lowest_empty_state_shares": {"Si": 0.01, "O": 0.57, "Hf": 0.06, "Sn": 0.35, "Ca": 0.01}, "threshold_shift_V": -0.257, "largest_force_left_eV_per_angstrom": 0.072, "dopants": {"Ca": {"effective_coordination_number": 4.85, "oxygen_bond_angstrom": 2.389, "share_of_its_oxygens_on_Si": 0.67, "share_of_its_oxygens_on_Hf": 0.25}, "Sn": {"effective_coordination_number": 4.9, "oxygen_bond_angstrom": 2.022, "share_of_its_oxygens_on_Si": 0.3, "share_of_its_oxygens_on_Hf": 0.7}}, "Si_O_Si_bridges": 43, "oxygens_on_one_Si": 10, "O_O_bonds": 0}, "structure_from_the_learned_potentials": {"cell_angstrom": [10.5, 10.5, 29.0], "elements": "Si O O O O Si Si O O O Si O Si O O Si Si O Si Si O O O O O O O Si O O Si O O O O O O O Si O Si Si O O Si O Si O O O O Si O O O O Si O O O Si O O Si O O Si O O Si Si Si O Hf Hf O O O O O O O O Hf O Hf O O O O O Hf O Hf O Hf O O O O O Hf Hf O O Hf Hf O O O O O Hf Hf O O O O Hf Hf O O O O Hf Hf O O O O Hf Hf O O Hf Hf O Hf Hf O O O Hf O O O O O Sn Ca O O O O Sn Sn Sn Sn O Ca Sn O O O O O", "tags": "0000010110110111001010101011001011000011011001010110110111100001101001002212221211111122212121211221211122121112221111221221121112222221122122111111111111111111111111", "positions_angstrom": [[2.89, 8.423, 5.775], [7.888, 6.806, 6.124], [8.286, 2.009, 7.102], [9.665, 8.575, 5.627], [4.387, 8.602, 5.2], [8.143, 10.164, 13.272], [6.776, 9.222, 8.657], [4.058, 3.059, 9.93], [5.536, 4.682, 15.109], [8.072, 8.752, 7.793], [9.872, 8.595, 11.253], [10.479, 5.56, 10.48], [1.938, 3.24, 6.842], [4.18, 10.474, 10.657], [8.882, 6.035, 19.444], [9.04, 6.065, 9.898], [1.843, 8.073, 8.316], [3.144, 2.26, 6.363], [6.766, 5.494, 12.1], [1.388, 6.0, 6.317], [6.398, 2.096, 10.467], [4.971, 0.527, 5.61], [0.502, 7.657, 11.981], [1.742, 9.541, 5.418], [7.815, 5.517, 10.83], [8.966, 5.626, 8.312], [9.107, 7.7, 10.131], [5.596, 3.529, 13.934], [0.643, 9.047, 7.775], [0.4, 2.81, 6.538], [0.055, 0.993, 10.149], [2.182, 4.626, 6.079], [5.27, 5.842, 11.534], [6.144, 2.062, 14.31], [7.006, 9.18, 5.365], [5.868, 2.868, 6.054], [1.496, 6.551, 7.849], [10.315, 5.756, 6.02], [4.167, 8.926, 10.357], [5.702, 8.478, 9.716], [8.16, 8.385, 6.199], [7.609, 1.035, 10.672], [7.472, 10.438, 9.5], [10.125, 0.452, 6.147], [8.85, 5.644, 6.688], [1.547, 1.617, 10.342], [0.329, 9.528, 6.237], [2.644, 8.411, 9.711], [4.987, 1.571, 8.114], [9.144, 1.586, 10.802], [2.561, 6.237, 11.191], [9.874, 1.693, 7.119], [0.029, 9.928, 10.617], [7.216, 0.397, 12.127], [2.157, 7.042, 5.34], [7.259, 6.42, 13.341], [3.91, 6.571, 12.047], [2.001, 3.839, 11.293], [8.915, 8.929, 12.528], [5.635, 9.435, 7.53], [4.702, 1.822, 6.521], [6.578, 3.609, 8.416], [3.113, 8.473, 7.392], [1.005, 6.087, 11.626], [7.123, 9.674, 14.408], [1.97, 3.516, 8.427], [2.394, 3.012, 9.967], [10.328, 1.296, 8.604], [8.047, 4.34, 6.224], [5.476, 2.635, 9.237], [7.188, 3.207, 6.946], [5.518, 9.542, 5.917], [3.555, 2.125, 21.972], [0.054, 0.654, 23.366], [1.839, 7.305, 17.98], [7.05, 2.124, 21.977], [5.3, 4.612, 23.742], [5.305, 7.053, 23.793], [3.64, 3.442, 18.192], [5.306, 9.861, 23.739], [5.36, 3.493, 20.143], [8.816, 3.486, 19.977], [8.814, 8.786, 20.205], [2.098, 2.14, 18.723], [5.28, 7.325, 15.613], [0.031, 4.786, 19.676], [0.051, 4.652, 21.785], [0.049, 7.376, 21.98], [0.06, 9.903, 21.781], [4.871, 0.933, 16.992], [1.807, 9.858, 23.736], [3.431, 9.778, 19.684], [3.552, 4.653, 21.787], [3.707, 4.99, 19.569], [0.052, 2.127, 21.979], [7.067, 4.914, 19.447], [3.483, 6.07, 17.708], [3.553, 7.373, 21.983], [8.8, 4.612, 23.741], [7.344, 5.869, 17.345], [7.057, 7.371, 21.974], [0.272, 1.252, 14.984], [8.785, 7.268, 17.706], [5.416, 5.972, 19.66], [1.807, 1.8, 23.789], [3.555, 0.654, 23.364], [3.735, 6.146, 15.666], [8.799, 7.056, 23.8], [8.842, 7.182, 15.646], [7.806, 1.105, 16.538], [6.939, 1.086, 19.108], [3.559, 9.898, 21.782], [7.053, 5.906, 23.369], [8.801, 3.242, 22.268], [2.081, 7.286, 15.904], [0.065, 8.4, 18.035], [4.364, 10.382, 14.694], [7.467, 8.71, 17.915], [7.052, 0.656, 23.368], [8.802, 8.492, 22.265], [2.983, 9.17, 17.738], [1.8, 4.608, 23.741], [8.807, 9.865, 23.733], [5.267, 8.974, 20.048], [8.572, 2.131, 17.994], [1.802, 8.489, 22.265], [9.768, 2.833, 15.977], [1.616, 0.501, 19.717], [0.217, 5.831, 17.471], [5.3, 1.805, 23.795], [5.302, 3.244, 22.267], [5.306, 8.49, 22.266], [1.796, 7.05, 23.795], [7.053, 9.902, 21.784], [0.048, 5.904, 23.371], [7.095, 9.677, 19.568], [1.812, 3.472, 20.208], [1.803, 3.242, 22.265], [3.55, 5.904, 23.372], [0.333, 3.294, 18.222], [8.801, 1.804, 23.794], [7.054, 4.649, 21.786], [0.062, 9.699, 19.631], [1.805, 1.47, 16.748], [1.28, 2.356, 13.829], [4.107, 3.151, 13.323], [6.907, 3.431, 18.008], [3.521, 5.983, 13.536], [5.35, 2.236, 18.525], [4.738, 0.866, 12.526], [2.269, 4.454, 15.393], [9.318, 0.587, 13.864], [1.281, 9.977, 15.095], [3.891, 1.158, 19.356], [6.196, 0.512, 15.546], [2.287, 3.998, 13.298], [3.005, 10.404, 16.122], [0.624, 4.193, 16.421], [1.853, 8.503, 20.061], [0.32, 7.836, 14.501], [6.974, 6.361, 15.342], [9.558, 0.645, 18.8], [4.154, 8.15, 11.832], [6.603, 3.999, 12.736], [1.774, 5.936, 19.578], [0.833, 5.42, 13.113]]}, "structure_after_r2SCAN": {"cell_angstrom": [10.5, 10.5, 29.0], "elements": "Si O O O O Si Si O O O Si O Si O O Si Si O Si Si O O O O O O O Si O O Si O O O O O O O Si O Si Si O O Si O Si O O O O Si O O O O Si O O O Si O O Si O O Si O O Si Si Si O Hf Hf O O O O O O O O Hf O Hf O O O O O Hf O Hf O Hf O O O O O Hf Hf O O Hf Hf O O O O O Hf Hf O O O O Hf Hf O O O O Hf Hf O O O O Hf Hf O O Hf Hf O Hf Hf O O O Hf O O O O O Sn Ca O O O O Sn Sn Sn Sn O Ca Sn O O O O O", "tags": "0000010110110111001010101011001011000011011001010110110111100001101001002212221211111122212121211221211122121112221111221221121112222221122122111111111111111111111111", "positions_angstrom": [[2.89, 8.423, 5.775], [7.888, 6.806, 6.124], [8.286, 2.009, 7.102], [9.665, 8.575, 5.627], [4.387, 8.602, 5.2], [8.316, 10.028, 13.139], [6.776, 9.222, 8.657], [4.084, 3.048, 9.94], [5.703, 4.661, 14.965], [8.072, 8.752, 7.793], [10.06, 8.539, 11.156], [10.59, 5.49, 10.394], [1.938, 3.24, 6.842], [4.191, 10.465, 10.567], [9.107, 5.963, 19.179], [9.166, 6.055, 9.852], [1.843, 8.073, 8.316], [3.144, 2.26, 6.363], [6.885, 5.49, 11.986], [1.388, 6.0, 6.317], [6.414, 2.051, 10.472], [4.971, 0.527, 5.61], [0.71, 7.587, 11.81], [1.742, 9.541, 5.418], [7.954, 5.51, 10.765], [8.966, 5.626, 8.312], [9.288, 7.684, 10.021], [5.77, 3.496, 13.807], [0.643, 9.047, 7.775], [0.4, 2.81, 6.538], [0.095, 0.998, 10.136], [2.182, 4.626, 6.079], [5.419, 5.842, 11.361], [6.329, 2.032, 14.167], [7.006, 9.18, 5.365], [5.868, 2.868, 6.054], [1.496, 6.551, 7.849], [10.315, 5.756, 6.02], [4.182, 8.914, 10.313], [5.729, 8.461, 9.706], [8.16, 8.385, 6.199], [7.659, 1.01, 10.641], [7.489, 10.458, 9.442], [10.125, 0.452, 6.147], [8.85, 5.644, 6.688], [1.581, 1.631, 10.334], [0.329, 9.528, 6.237], [2.646, 8.412, 9.704], [4.987, 1.571, 8.114], [9.18, 1.581, 10.787], [2.724, 6.174, 11.009], [9.874, 1.693, 7.119], [0.13, 9.935, 10.591], [7.316, 0.263, 12.053], [2.157, 7.042, 5.34], [7.358, 6.439, 13.203], [4.047, 6.525, 11.883], [2.01, 3.89, 11.219], [9.091, 8.786, 12.434], [5.635, 9.435, 7.53], [4.702, 1.822, 6.521], [6.578, 3.609, 8.416], [3.113, 8.473, 7.392], [1.18, 5.98, 11.491], [7.354, 9.5, 14.304], [1.97, 3.516, 8.427], [2.422, 3.008, 9.931], [10.328, 1.296, 8.604], [8.047, 4.34, 6.224], [5.5, 2.621, 9.235], [7.188, 3.207, 6.946], [5.518, 9.542, 5.917], [3.796, 2.034, 21.608], [0.295, 0.563, 23.001], [2.049, 7.25, 17.719], [7.291, 2.033, 21.612], [5.54, 4.521, 23.378], [5.546, 6.962, 23.428], [3.876, 3.376, 17.823], [5.547, 9.77, 23.374], [5.587, 3.42, 19.788], [9.041, 3.397, 19.618], [9.048, 8.679, 19.811], [2.335, 2.077, 18.348], [5.445, 7.341, 15.424], [0.257, 4.713, 19.338], [0.292, 4.561, 21.42], [0.29, 7.285, 21.615], [0.3, 9.812, 21.416], [5.082, 0.806, 16.725], [2.048, 9.767, 23.372], [3.682, 9.739, 19.326], [3.793, 4.562, 21.422], [3.925, 4.903, 19.25], [0.293, 2.036, 21.614], [7.281, 4.849, 19.119], [3.706, 6.035, 17.474], [3.793, 7.282, 21.618], [9.041, 4.521, 23.376], [7.543, 5.849, 17.14], [7.298, 7.28, 21.609], [0.462, 1.174, 14.73], [9.011, 7.262, 17.504], [5.629, 5.892, 19.375], [2.047, 1.709, 23.424], [3.796, 0.563, 22.999], [3.955, 6.097, 15.457], [9.039, 6.965, 23.435], [9.06, 7.1, 15.45], [8.051, 1.018, 16.247], [7.155, 1.049, 18.799], [3.799, 9.807, 21.417], [7.294, 5.815, 23.005], [9.042, 3.151, 21.903], [2.29, 7.218, 15.649], [0.295, 8.379, 17.679], [4.579, 10.307, 14.397], [7.646, 8.683, 17.552], [7.292, 0.565, 23.003], [9.043, 8.401, 21.9], [3.22, 9.093, 17.405], [2.041, 4.517, 23.376], [9.047, 9.774, 23.368], [5.512, 8.928, 19.685], [8.794, 2.086, 17.683], [2.043, 8.398, 21.9], [9.927, 2.79, 15.671], [1.858, 0.436, 19.347], [0.404, 5.78, 17.213], [5.541, 1.714, 23.43], [5.542, 3.153, 21.903], [5.546, 8.399, 21.901], [2.037, 6.96, 23.43], [7.294, 9.811, 21.42], [0.289, 5.813, 23.006], [7.33, 9.64, 19.22], [2.057, 3.389, 19.845], [2.044, 3.151, 21.9], [3.79, 5.813, 23.008], [0.559, 3.223, 17.877], [9.041, 1.714, 23.43], [7.294, 4.558, 21.421], [0.297, 9.658, 19.285], [2.008, 1.336, 16.417], [1.473, 2.3, 13.604], [4.282, 3.119, 13.19], [7.128, 3.372, 17.651], [3.691, 5.89, 13.353], [5.573, 2.176, 18.171], [4.85, 0.912, 12.358], [2.478, 4.37, 15.238], [9.484, 0.507, 13.64], [1.473, 9.889, 14.752], [4.117, 1.123, 19.042], [6.412, 0.41, 15.313], [2.472, 3.973, 13.183], [3.19, 10.272, 15.773], [0.744, 4.18, 16.105], [2.1, 8.437, 19.693], [0.527, 7.734, 14.264], [7.147, 6.398, 15.183], [9.754, 0.575, 18.487], [4.206, 8.122, 11.776], [6.75, 3.993, 12.605], [1.973, 5.863, 19.295], [1.014, 5.421, 13.031]]}, "run_times": ["melt and quench of 2 cells with the learned potential PET-MAD, 64 runs (166 atoms): 2,030 to 5,473 s each on 4 vCPUs (AMD EPYC, Intel Xeon).", "r²SCAN relaxation, 126 runs (166 atoms): 122 to 878 s each on 16 vCPUs (AMD EPYC, Intel Xeon).", "HSE06 single point, 4 runs (166 atoms): 543 to 712 s each on 16 vCPUs (AMD EPYC, Intel Xeon)."]}